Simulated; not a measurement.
{"formula": "ScMg2ZrCu2Au2", "space_group": "P-4m2", "property": "Bader charges", "method": {"name": "r²SCAN, with Bader's analysis of the density", "program": "our DFT code", "known_error": "In our tests on over 100 crystals, our DFT code's and VASP's mean charges of an element differed by 0.01 e in the median, and by about 0.3 e at most, in perchlorates, where our DFT code's match a calculation with all the electrons."}, "notes": ["A Bader charge is not an oxidation state: in a salt it's usually smaller, and in an alloy it also counts how the atoms share the space.", "Our own script averages the atoms' charges, and gives any maximum of the density on a bond between two like atoms of a non-metal or metalloid to those atoms.", "Electrons between the atoms, as in an electride, count as an atom's unless the density has a maximum there.", "The values leave out spin–orbit coupling."], "values": {"mean_charges_e": {"Sc": 1.59, "Mg": 1.58, "Zr": 1.58, "Cu": -1.03, "Au": -2.13}, "mean_basin_volumes_Å3": {"Sc": 11.2, "Mg": 5.8, "Zr": 14.4, "Cu": 20.6, "Au": 30.2}}, "structure": {"cell": {"a": 4.619, "c": 6.508}, "sites": [["Sc", "1a", 0, 0, 0], ["Mg", "1b", 0.5, 0.5, 0], ["Mg", "1d", 0, 0, 0.5], ["Zr", "1c", 0.5, 0.5, 0.5], ["Cu", "2g", 0, 0.5, 0.2557], ["Au", "2g", 0, 0.5, 0.7487]], "relaxed_in": "r²SCAN", "starting_structure": "a calculated one from the Open Quantum Materials Database"}, "ground_state": {"method": "r²SCAN", "program": "our DFT code", "energy_above_hull_meV_per_atom": 29, "magnetic_order": "none"}, "run_times": {"this_property": ["Our DFT code, r²SCAN single point with Bader charges (8 atoms, 640 k-points): 41 s on 4 vCPUs (AMD EPYC)."]}}